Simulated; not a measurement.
{"formula": "OsClF3", "space_group": "P-1", "property": "refractive index and optical absorption", "method": {"name": "r²SCAN+rVV10 by independent particles, moved to HSE06's gap, without excitons, local fields, phonons or spin–orbit coupling", "program": "dft", "known_error": "We have no test on magnets, and in our tests on 54 other crystals with direct gaps over 1.2 eV, it missed the refractive index measured below the gap by 3% on average."}, "notes": ["In a magnet one shift for all transitions is crude, and those within an ion's own shell, which colour many such crystals, are missing. Local fields would lower the index and the absorption most for light polarised perpendicular to its chains. If p, d or f levels of Os form a band edge, spin–orbit coupling mixes them, which can brighten a weak or forbidden transition, though not one that parity forbids, and can shrink the spread between polarisations.", "Spin–orbit coupling, which is left out, may change the gap and this spectrum.", "The onsets share the error of HSE06's gap. In our one test on a magnet of a 4d or 5d metal HSE06's gap was about 2 eV wider than the measured one, and in 44 magnetic insulators of 3d metals it missed by 0.7 eV on average.", "The remaining notes are on the crystal's structure and ground state.", "Without a U, the gap in r²SCAN+rVV10 of a compound with moments on an open d shell can be several times too narrow.", "The magnetic orders were compared without spin–orbit coupling, which is strong on Os, and can change which is lowest.", "r²SCAN+rVV10 can choose the wrong magnetic order, or give one to a crystal that really has none."], "caution": "The crystal's structure or ground state is in some doubt; see the notes after the results.", "structure": {"cell": {"a": 5.347, "b": 5.421, "c": 5.849, "alpha": 95.35, "beta": 102.18, "gamma": 92.27}, "sites": [["Os", "2i", 0.2071, 0.0524, 0.0747], ["Cl", "2i", 0.1785, 0.2716, 0.4017], ["F", "2i", 0.2311, 0.3371, 0.9224], ["F", "2i", 0.2845, 0.7753, 0.2366], ["F", "2i", 0.352, 0.8815, 0.8262]], "relaxed_in": "r²SCAN+rVV10", "starting_structure": "a calculated one from the Alexandria database"}, "values": {"refractive_index_at_long_wavelengths": 2.2, "electronic_permittivity": 4.83, "refractive_index_at_589_nm": 2.42, "refractive_index_at_589_nm_by_polarisation": {"at 27° from b": 1.97, "at 33° from a": 2.29, "at 56° from c": 2.92}, "birefringence_at_long_wavelengths": 0.627, "birefringence_at_589_nm": 0.947, "abbe_number": null, "onset_of_direct_absorption_at_1_per_μm_eV": 2.34, "onset_above_band_gap_eV": 0.04, "onset_of_direct_absorption_at_10_per_μm_eV": 2.63, "direct_absorption_at_589_nm_per_μm": 0, "efficiency_of_an_ideal_solar_cell_0.5_μm_thick_by_direct_absorption_percent": 14.0}, "ground_state": {"method": "r²SCAN+rVV10", "program": "dft", "energy_above_hull_meV_per_atom": 29, "magnetic_order": "antiferromagnetic"}, "notes_on_the_results": {"notes": ["Every transition is moved up by 1.14 eV, which makes the least direct gap 2.33 eV, as in HSE06. The band gap in HSE06 is 2.31 eV, and without phonons nothing is absorbed between the two.", "The transition across r²SCAN+rVV10's least direct gap is forbidden or nearly so: its Kane energy 2|p|²/m is under 0.01 eV. The first transition at that point whose mean Kane energy is 1 eV or more lies 1.20 eV higher.", "Some polarisation reaches 1 per μm at 2.33 eV, and at 2.59 eV all of them do, a spread of 0.26 eV. The first polarisation lies at 51° from c and the last at 30° from b, 81° apart.", "Up to 9 eV, the mean ε₂, smoothed by 0.1 eV, has 7 peaks, of which the lowest in energy and the most prominent are 1.7 at 2.7 eV, 7.9 at 3.4 eV, 9.1 at 4.1 eV and 3.9 at 6.0 eV.", "The mean index rises by 0.3050 from 656 to 486 nm, for an Abbe number of 4.7, which doesn't count, since the crystal absorbs at or near those wavelengths.", "Sunlight (AM1.5G) offers 8.9 mA/cm² above the band gap of 2.31 eV, of which a film 500 nm thick on a mirror, with no reflection at its front, absorbs 7.6. With only the radiative loss of a perfect absorber with that gap, a film's efficiency would be 14.0%.", "The remaining notes are on the crystal's structure and ground state.", "The crystal's relaxation moved far from the starting structure."]}, "run_times": {"this_property": ["HSE06 single point with band energies (20 atoms, 3×3×3 k-mesh, bands at 10 k-points, spin-polarised): 2.2 min on 16 vCPUs (Intel Xeon).", "r²SCAN+rVV10 single point with independent-particle optics (20 atoms, 144 k-points, 72-point k-mesh for the optics, 176 bands, k·p interpolation between the k-points, spin-polarised): 2.6 min on 16 vCPUs (Intel Xeon).", "r²SCAN+rVV10 single point with independent-particle optics (20 atoms, 144 k-points, 1 k-point for the optics, 47 empty bands, spin-polarised): 33 s on 16 vCPUs (AMD EPYC).", "Together these used 87 vCPU-minutes."]}}